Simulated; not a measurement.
{"formula": "Zr6RuIr5", "space_group": "P2/m", "property": "Mössbauer parameters", "of": {"nucleus": "99Ru"}, "method": {"name": "r²SCAN", "program": "dft", "known_error": "In our tests its isomer shifts missed 11 measured ones by 0.06 mm/s on average, of a range of 1.9."}, "notes": ["The parameters are for atoms at rest. Velocities are for the γ ray of 89.4 keV. The coupling is eQVzz, for the excited level's tabulated quadrupole moment Q of +231 mb (Stone, IAEA, INDC(NDS)-0833, 2021).", "The isomer shift is against Ru metal, from the density at the nucleus by a straight line that is fitted to the measured shifts of 11 sites. Four of those are complex ions, which we calculated in salts of our own choice. We haven't compared this nucleus's calculated couplings with measured ones.", "Spin–orbit coupling is left out, which can move the gradients at and beside Ir. In our tests it moved some heavy elements' by next to nothing, and Bi's in Bi₂Se₃ by over half."], "caution": "Some of these results are doubtful; see the notes after them.", "values": {"sites": {"Ru": {"isomer_shift_mm_per_s": -0.12, "quadrupole_coupling_mm_per_s": 0.36, "Vzz_1e21_V_per_m2": 4.67, "asymmetry": 0.67, "Vzz_axis": "at 46° to its shortest bond (to Zr)"}}}, "structure": {"cell": {"a": 4.775, "b": 6.259, "c": 7.389, "beta": 105.58}, "sites": [["Zr", "2i", 0, 0.2501, 0], ["Zr", "4o", 0.3592, 0.2499, 0.6613], ["Ru", "1d", 0.5, 0, 0], ["Ir", "1e", 0.5, 0.5, 0], ["Ir", "2m", 0.1147, 0, 0.3163], ["Ir", "2n", 0.1113, 0.5, 0.3174]], "relaxed_in": "r²SCAN", "starting_structure": "a calculated one from the Alexandria database"}, "ground_state": {"method": "r²SCAN", "program": "dft", "energy_above_hull_meV_per_atom": 79, "magnetic_order": "none"}, "notes_on_the_results": {"notes": ["At Ru, a coarser mesh of k-points changes the quadrupole coupling by 0.02 mm/s.", "By Löwdin's projections, Ru's d orbitals hold 7.43 electrons, and dxy + dx²−y² − (dxz + dyz)/2 − dz² is −0.01, with z along the axis of Vzz. These counts move charge from anions to cations, so they compare only between sites with like neighbours, and to about 0.03 electron. A positive imbalance makes Vzz more positive, but uneven p orbitals, which aren't counted, often outweigh it."]}, "run_times": {"this_property": ["r²SCAN single point with electric field gradients, 2 runs (12 atoms): 39 s (420 k-points) and 55 s (910 k-points) on 16 vCPUs (Intel Xeon).", "r²SCAN single point (12 atoms, 420 k-points): 43 s on 16 vCPUs (Intel Xeon).", "Together these used 37 vCPU-minutes."]}}